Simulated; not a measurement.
{"title": "Selective deposition: Mo(CO)₆ [hexacarbonylmolybdenum] on a layer of the inhibitor benzotriazole on amorphous Si₃N₄ with 4.3 NH₂ and 4.3 NH per nm²", "layer": {"each_molecule_binds_by": "benzotriazole + NH₂* → C₆H₄N₃* + NH₃", "molecules_in_the_full_cell": 4, "molecules_per_nm2": 3.4, "note": "The layer is taken as given here, whether or not it would form and last at a process's temperature."}, "notation": "A star marks what is bound to the surface, and an inhibitor's group is written as its formula in square brackets.", "series": [{"series": "Selective deposition: Mo(CO)₆ [hexacarbonylmolybdenum] on a layer of benzotriazole on each surface", "what_changes": "the surface"}, {"series": "Selective deposition: each precursor on a layer of benzotriazole on amorphous Si₃N₄ with 4.3 NH₂ and 4.3 NH per nm²", "what_changes": "the precursor"}, {"series": "Selective deposition: Mo(CO)₆ [hexacarbonylmolybdenum] on a layer of each inhibitor on amorphous Si₃N₄ with 4.3 NH₂ and 4.3 NH per nm²", "what_changes": "the inhibitor"}], "method": {"slab": "The slab was cut from a glass that learned NEP potentials quenched from the melt, and that r²SCAN+rVV10 relaxed to zero stress. Its lower part is held, and the cut bonds there are capped with H. The learned PET-MAD-S 1.6 annealed both the glass and the slab's top, and r²SCAN+rVV10 then chose among several forms. Learned potentials proposed the layer's packing. For this record DFT relaxed all but the 39 held atoms of the slab's 145 (Si₃₁C₂₄H₃₆N₅₄), in a periodic cell of 10.73 by 10.87 Å at 87° (1.16 nm²) that is 32.5 Å high. Those atoms and that height are the full layer's.", "dft": "Plane-wave PAW DFT, with a cutoff of 540 eV (around which the plane waves fade out), the Γ point alone, Gaussian smearing of 0.01 eV and a dipole correction. Each gas is one molecule in a box, at the same cutoff. Structures were converged on r²SCAN+rVV10's own forces, to 0.05 eV/Å, or at worst 0.1, unless a doubt says otherwise, by our optimiser, in which a learned potential only chooses the next point. Each energy is then a single point with a search for lower electronic states, magnetic ones included. The values in HSE06-D3(BJ), optB88-vdW, rev-vdW-DF2 and ωB97M-V are such single points on r²SCAN+rVV10's structures, and not those methods' own minima or saddles.", "search": "The structures were proposed by the potential PET-MAD (PET-MAD-S 1.6, learned from r²SCAN without spin), with D3(BJ) added. For binding, the whole precursor was dropped on the layer from up to 32 starts, and the lowest were briefly annealed with the layer. A reaction's own start counts as bound too, unless the potential's way in to it has a hump that would hinder it. A lower start behind such a hump is noted, or listed as a reaction if it binds by over 1.8 eV. Each search's energies count from the lowest, in DFT, of a few forms of the layer alone, among them any lower one that it had itself made. These reactions were searched, unless a note says otherwise: the sort that is fastest on the clean face and up to two others, at the roomiest places that the layer leaves, and the likeliest of a few sorts of attack on the inhibitor. For each, the precursor was lowered into the layer from up to 32 starts, held with its bonds half made, and annealed. The lowest structures were climbed to saddles, or scanned along those bonds. Where the top was low, the precursor was also drawn back out by stages, to look for a higher point on its way in. DFT then converged the best path's top and its products, but didn't follow the path between them. A saddle has a negative curvature in DFT along the reacting bonds, and may have soft unstable motions besides. Where none was reached, the top is a structure that springs held, without the springs' energy, which can lie above or below the true saddle. Where the way in has a top too, the values are for the one whose free energy at 500 K is estimated to be higher, and each rate takes whichever is higher by its own method and temperature. A second learned potential also annealed some of the best structures, and its structure is used where DFT found that clearly lower. A lower pose or path, or another reaction altogether, may exist.", "states": "All of these are r²SCAN+rVV10's, unless a key names another method. An atom's number is its place in the cell, and a bonded neighbour is any atom within about 1.3 times the sum of the covalent radii, which at a saddle can be a mere contact. Energies count from the surface before the step, with any arriving gas far away. A slab's gap and edges are those of the whole thin slab at its k-points, surface states and underside included, so they aren't the material's own. The dipole is the whole cell's, and is positive where its positive end is on top. The room above a site is the mean distance to the inhibitors' nearest heavy atom from points 1.5, 3 and 4.5 Å above it, each counted up to 6 Å. Positions are those of the precursor and the atoms that hold it, with the vacuum along +z.", "rates": "Rates are by transition-state theory, from each named method's energies on r²SCAN+rVV10's structures, with a value for each temperature. The spread is the range of the methods' logarithms. rev-vdW-DF2 and optB88-vdW are close kin, so their agreement shows little. Gases are ideal, with their translation, rigid rotation, symmetry number and spin. Calculated vibrations are r²SCAN+rVV10's harmonic ones, of the whole molecule and of the surface's light atoms that it engages. A small imaginary one counts as real, and any under 50 cm⁻¹ is raised to that. Vibrations from the clean face are r²SCAN+rVV10's harmonic ones for the same sort of state without the inhibitor, so they leave out any entropy that crowding takes. Estimated vibrations come from a rule of ours, which turns a gas's rigid motions into soft vibrations and is fitted to calculated ones, so their prefactors are only typical ones. On 919 calculated states, most of them outside that fit, it misses the free energy's thermal part by 12% on average (about 13-fold in a rate at 280 °C), and by far more with bulky ligands, so it's shifted to match a like calculated state where there is one. For a bulky precursor that is bonded or reacting on an insulator's layer, that shift instead comes from fits of ours to how tightly its structure is held, made on about 4,000 calculated states. With each face left out in turn, they miss those states' thermal part by 5% on average (about threefold in a rate at 250 °C). They're less sure in the most crowded states, and at a top that is no saddle. Every site is taken to cover 0.2 nm², to match the calculated one, to ignore its neighbours and to trap each molecule that strikes it while it's empty. Desorption follows from that by detailed balance. “At once” marks a constant over kT/h, about 10¹³ s⁻¹, where this theory fails and no spread is given. A reaction's rate is how fast an unreacted site is converted for good, if that were its only reaction. A product can fall back until its by-product leaves, or until a further step uses it up, which is assumed to take a second. Only the time that a site spends unreacted is counted, so a rate can exceed that step's. The rate includes the wait for a molecule, so it can't exceed the collisions, and methods that all reach that limit may still differ on the barrier. Tunnelling, other conformers and a weakly bound molecule's free gliding are left out, so the spread isn't the whole error. These are single steps on an ideal face, and not rates of growth."}, "known_errors": ["This method's transition states missed our check against measurements: r²SCAN+rVV10 put 18 of 19, mostly of small molecules on silicon and metals, lower against the gas than experiments do, and was off by 0.38 eV on average (76% of their mean size, or 3.7 decades in a rate at 250 °C), and rev-vdW-DF2 by 0.30 eV (59%). A second check judged r²SCAN+rVV10's mean errors by pass marks that we fixed beforehand. Its measurements are mostly of small molecules, and its desorptions mostly of weakly bound ones, near 200 K. The 55 free-energy barriers to desorption from metals were 22% off, mostly too high, which passes, but is no better than guessing one value for all (rev-vdW-DF2 was 30% off, mostly too low, and misses). Without Au and Ag r²SCAN+rVV10's error is 32%, which would miss. The 31 on bare oxides and graphite were 18% off, which passes (rev-vdW-DF2 was 29% off, and misses). The 20 prefactors of desorption were 1.5 decades off, mostly too high, which only just passes, but is no better than guessing one value for all. The 16 free-energy barriers to a first reaction on metals were 26% off, mostly too low, which misses (rev-vdW-DF2 was 26% off, mostly too low, and misses). The 14 free-energy barriers to a layer's decomposition on metals were 51% off, mostly too high, which misses, and is no better than guessing one value for all (rev-vdW-DF2 was 50% off, and misses). The worst was four times too high, in a perfect layer that left its fragments no free site, and 3 more layers gave no value. The 10 chances that a precursor reacts at a collision were 4.2 decades off, too high in 8, which misses, and is no better than guessing one value for all (rev-vdW-DF2 was 4.0 decades off, too high in 8, and misses). About half of those references are our estimates from the dose that saturates a face, whereas the calculation is for its best site. The 12 chances that H₂ or CH₄ reacts at a collision with a metal were 1.6 decades off, too high in 12, which passes (rev-vdW-DF2 was 1.0 decades off, too high in 10, and passes). The 43 full layers' densities were 27% off, which misses. On metals the outcome was right for 42 of 43 molecules that react on heating, and 18 of 27 that leave whole, which misses. Another 5 of its slowest cases hadn't ended. No rate was checked for a precursor of Mo, Ru or Hf, on a native oxide, or for any precursor on a layer.", "The layer is one packing in a small periodic cell, on an ideal slab, and a missing molecule repeats in every cell. A real layer has a range of gaps, and boundaries and dirt, and can spread aside to make room. A co-reactant can also change it, as by hydrolysing a silane's remaining ligands. So these numbers don't say whether a real film grows. No barrier in a layer has been checked against a measurement.", "Forty cases on layers were searched again, from another seed and with twice the effort. In r²SCAN+rVV10, 76 bound states moved by 0.06 eV on average (5% of the binding), and three were lower by 0.2 to 0.9 eV. 126 reactions' tops moved by 0.15 eV (13% of their mean distance from the gas's level): 12 were lower by 0.2 to 1.3 eV, and 14 higher by 0.2 to 1.0. So the fastest rate at 250 °C moved over a hundredfold on 17 of 75 faces. Both searches share their potentials and their rules for sites, and can miss the same path.", "Outside the rates, energies are electronic ones, extrapolated to no smearing, with no zero-point, thermal or entropy terms and no spin–orbit coupling. They hold for this slab and coverage, and the slab's size wasn't varied for this case.", "These are calculated steps on ideal slabs, and no forecast of whether or where a film grows, even where the methods agree. A rule that we built on such steps called 22 of 50 published cases of selective deposition rightly (44%), where always saying “no selectivity” gets 25.", "The Si₃N₄ slab isn't in its lowest form. The values here count from the slab as it was prepared, unless they say otherwise."], "doubts": ["This is one patch of 1.2 nm² of one glass, whose sites differ from each other and from other patches'. Its top has tetrahedra that share an edge, which may be unusually reactive."], "on_the_full_layer": {"the_layer_alone": {"room_above_the_roomiest_site_Å": 3.1, "gap_eV": {"r²SCAN+rVV10": 2.66, "HSE06-D3(BJ)": 3.65}, "band_edges_from_the_vacuum_eV": {"r²SCAN+rVV10": {"highest_filled": -4.93, "lowest_empty": -2.27}, "HSE06-D3(BJ)": {"highest_filled": -5.56, "lowest_empty": -1.91}}, "dipole_e_Å": 0.21}, "binding": {"value": {"quantity": "adsorption energy of the whole precursor, which is negative where it binds", "eV": {"r²SCAN+rVV10": -0.64, "HSE06-D3(BJ)": -0.7, "optB88-vdW": -0.81, "rev-vdW-DF2": -0.5, "ωB97M-V": -0.7}, "agreement": "The slab's 5 methods with dispersion agree on the sign, and span 0.31 eV, or 48% of r²SCAN+rVV10's value."}, "held_by": "no bond or hydrogen bond, going by distances", "shortest_distances_Å": {"its O to an inhibitor's H": 2.5}, "height_of_its_Mo_above_the_undisturbed_layer's_highest_heavy_atom_Å": 1.2, "bader_charge_of_the_bound_molecule_e": -0.05}, "reactions": [{"sort": "loss of its CO to the gas", "equation": "Mo(CO)₆ → Mo(CO)₅* + CO"}, {"sort": "a reaction in which the face's Si–N bond parts", "equation": "Mo(CO)₆ → MoC₆O₆(NH₂)*, with what it took from the face in brackets", "outcome": "Its products didn't keep their bonds as DFT relaxed them."}, {"sort": "an attack at a lone pair of the inhibitor's N", "equation": "[C₆H₄N₃]* + Mo(CO)₆ → [C₆H₄N₃]Mo(CO)₅* + CO", "outcome": "DFT converged a saddle, which in the learned potential leads from the whole precursor to the products. On the way in between the inhibitors, the potential found no hump that lay above both its own top of the reaction and a level 1.1 eV under the gas.", "doubts": ["Its by-product was started where a simple model of dispersion holds it well, so it may bind more strongly elsewhere on the surface.", "Some of these results are doubtful; see the notes after them."], "values": [{"quantity": "energy of the saddle, from the layer and the gas apart", "eV": {"r²SCAN+rVV10": 1.08, "HSE06-D3(BJ)": 1.11, "optB88-vdW": 0.91, "rev-vdW-DF2": 1.31, "ωB97M-V": 0.93}, "agreement": "The slab's 5 methods with dispersion agree on the sign, and span 0.40 eV, or 37% of r²SCAN+rVV10's value."}, {"quantity": "barrier, from the bound precursor to the saddle", "eV": {"r²SCAN+rVV10": 1.72, "HSE06-D3(BJ)": 1.8, "optB88-vdW": 1.72, "rev-vdW-DF2": 1.81, "ωB97M-V": 1.63}, "agreement": "The slab's 5 methods with dispersion span 0.18 eV, or 10% of r²SCAN+rVV10's value."}, {"quantity": "reaction energy with all the products on the surface, from the layer and the gas apart", "eV": {"r²SCAN+rVV10": 0.48, "HSE06-D3(BJ)": 0.44, "optB88-vdW": 0.24, "rev-vdW-DF2": 0.65, "ωB97M-V": 0.25}, "agreement": "The slab's 5 methods with dispersion agree on the sign, and span 0.41 eV, or 85% of r²SCAN+rVV10's value."}, {"quantity": "reaction energy with its last product in the gas, from the layer and the gas apart", "eV": {"r²SCAN+rVV10": 0.65, "HSE06-D3(BJ)": 0.61, "optB88-vdW": 0.45, "rev-vdW-DF2": 0.79, "ωB97M-V": 0.43}, "agreement": "The slab's 5 methods with dispersion agree on the sign, and span 0.36 eV, or 55% of r²SCAN+rVV10's value."}], "states": [{"state": "the reaction's top", "energy_eV": 1.08, "lengths_Å": {"Mo146–N98": 2.76, "Mo146–C147": 2.81}, "height_of_its_Mo_above_the_undisturbed_layer's_highest_heavy_atom_Å": -0.5, "other_changes_among_the_surface's_own_bonds": "Si63–N100 formed", "bonded_neighbours_Å": {"N98": "N99 1.29, C97 1.37", "Mo146": "C157 1.93, C149 2.04, C151 2.05, C155 2.05, C153 2.05", "C147": "O148 1.13"}, "bader_charges_e": {"N98": -0.63, "Mo146": 1.46, "C147": 1.12}, "gap_eV": {"r²SCAN+rVV10": 2.37, "HSE06-D3(BJ)": 3.06}, "dipole_e_Å": -0.56}, {"state": "the products on the surface", "energy_eV": 0.48, "lengths_Å": {"Mo146–N98": 2.28, "Mo146–C147": 4.26}, "height_of_its_Mo_above_the_undisturbed_layer's_highest_heavy_atom_Å": -1.0, "other_changes_among_the_surface's_own_bonds": "Si63–N100 formed", "bonded_neighbours_Å": {"N98": "N99 1.30, C97 1.37, Mo146 2.28", "Mo146": "C157 1.97, C155 2.02, C153 2.04, C149 2.04, C151 2.05, N98 2.28", "C147": "O148 1.13"}, "bader_charges_e": {"N98": -0.69, "Mo146": 1.48, "C147": 1.22}, "gap_eV": {"r²SCAN+rVV10": 2.45, "HSE06-D3(BJ)": 3.13}, "dipole_e_Å": -0.57}, {"state": "the surface without what leaves", "energy_eV": 0.65, "lengths_Å": {"Mo146–N98": 2.28}, "height_of_its_Mo_above_the_undisturbed_layer's_highest_heavy_atom_Å": -1.0, "other_changes_among_the_surface's_own_bonds": "Si63–N100 formed", "bonded_neighbours_Å": {"N98": "N99 1.30, C97 1.37, Mo146 2.28", "Mo146": "C157 1.97, C155 2.02, C153 2.04, C149 2.04, C151 2.05, N98 2.28"}, "bader_charges_e": {"N98": -0.7, "Mo146": 1.47}, "gap_eV": {"r²SCAN+rVV10": 2.44, "HSE06-D3(BJ)": 3.12}, "dipole_e_Å": -0.58}], "positions_Å": {"the reaction's top": "C97 1.76 6.06 16.00; N98 0.65 5.27 16.11; N99 0.47 4.65 14.99; Mo146 -0.65 5.28 18.55; C147 1.91 4.17 18.82; O148 2.40 3.78 19.77; C149 -1.89 4.53 17.12; O150 -2.62 4.22 16.30; C151 -0.90 7.11 17.67; O152 -1.07 8.13 17.16; C153 -0.67 3.47 19.51; O154 -0.84 2.53 20.14; C155 0.44 6.22 20.00; O156 0.95 6.80 20.85; C157 -2.15 5.58 19.72; O158 -3.05 5.71 20.44"}, "notes_on_the_results": {"doubts": ["Bonds that the equation doesn't show have changed in the reaction's top (Si63–N99 parted), and its energy includes that.", "Bonds that the equation doesn't show have changed in the products on the surface (Si63–N99 parted), and its energy includes that.", "Bonds that the equation doesn't show have changed in the surface without what leaves (Si63–N99 parted), and its energy includes that."]}}], "rates": {"celsius": [150, 250, 350], "gas_pressure_Pa": 10, "log10_collisions_with_a_site_per_second": [4.2, 4.2, 4.1], "the_whole_molecule": {"vibrations": "estimated", "entropy_of_adsorption_J_per_mol_K_at_250_C_and_1_bar": -162, "desorption": {"log10_prefactor_per_second_at_250_C": 16.4, "arrhenius_activation_energy_eV_at_250_C": {"r²SCAN+rVV10": 0.53, "rev-vdW-DF2": 0.39, "optB88-vdW": 0.69, "HSE06-D3(BJ)": 0.58, "ωB97M-V": 0.59}, "log10_rate_constant_per_second": {"r²SCAN+rVV10": [10.1, 11.3, 12.1], "rev-vdW-DF2": [11.7, 12.7, "at once"], "optB88-vdW": [8.1, 9.7, 10.8], "HSE06-D3(BJ)": [9.4, 10.8, 11.7], "ωB97M-V": [9.4, 10.8, 11.7], "spread": [3.6, 3.0, null]}}, "log10_share_of_sites_taken_if_it_did_not_react": {"r²SCAN+rVV10": [-5.9, -7.2, -8.0], "rev-vdW-DF2": [-7.5, -8.5, -9.1], "optB88-vdW": [-3.9, -5.6, -6.7], "HSE06-D3(BJ)": [-5.2, -6.6, -7.6], "ωB97M-V": [-5.2, -6.6, -7.5], "spread": [3.6, 2.9, 2.4]}}, "reactions": [{"equation": "Mo(CO)₆ → Mo(CO)₅* + CO"}, {"equation": "[C₆H₄N₃]* + Mo(CO)₆ → [C₆H₄N₃]Mo(CO)₅* + CO, where the inhibitor's group is in square brackets", "vibrations": "estimated", "over_its_transition_state_from_the_bound_molecule": {"log10_prefactor_per_second_at_250_C": 11.7, "arrhenius_activation_energy_eV_at_250_C": {"r²SCAN+rVV10": 1.71, "rev-vdW-DF2": 1.8, "optB88-vdW": 1.7, "HSE06-D3(BJ)": 1.79, "ωB97M-V": 1.62}, "log10_rate_constant_per_second": {"r²SCAN+rVV10": [-8.6, -4.7, -2.1], "rev-vdW-DF2": [-9.7, -5.6, -2.8], "optB88-vdW": [-8.5, -4.7, -2.0], "HSE06-D3(BJ)": [-9.6, -5.5, -2.7], "ωB97M-V": [-7.5, -3.9, -1.4], "spread": [2.2, 1.7, 1.4]}}, "log10_reverse_rate_constant_per_second": {"r²SCAN+rVV10": [5.1, 6.4, 7.3], "rev-vdW-DF2": [4.4, 5.8, 6.8], "optB88-vdW": [4.2, 5.7, 6.7], "HSE06-D3(BJ)": [4.3, 5.7, 6.8], "ωB97M-V": [4.0, 5.6, 6.6], "spread": [1.1, 0.8, 0.7]}, "desorption_of_its_by_product": "at once", "log10_chance_that_a_colliding_molecule_reacts_before_it_leaves": {"r²SCAN+rVV10": [-18.7, -16.0, -14.2], "rev-vdW-DF2": [-21.4, -18.2, -16.0], "optB88-vdW": [-16.7, -14.4, -12.8], "HSE06-D3(BJ)": [-19.0, -16.3, -14.4], "ωB97M-V": [-16.9, -14.6, -13.0], "spread": [4.7, 3.8, 3.2]}, "log10_rate_per_site_per_second_if_it_were_the_only_reaction": {"r²SCAN+rVV10": [-14.5, -11.9, -10.1], "rev-vdW-DF2": [-17.2, -14.1, -11.9], "optB88-vdW": [-12.5, -10.3, -8.7], "HSE06-D3(BJ)": [-14.8, -12.2, -10.3], "ωB97M-V": [-12.7, -10.5, -8.9], "spread": [4.7, 3.8, 3.2]}}]}}, "on_the_layer_with_one_molecule_missing": {"the_layer_alone": {"room_above_the_roomiest_site_Å": 3.6, "gap_eV": {"r²SCAN+rVV10": 2.49, "HSE06-D3(BJ)": 3.46}, "band_edges_from_the_vacuum_eV": {"r²SCAN+rVV10": {"highest_filled": -4.85, "lowest_empty": -2.36}, "HSE06-D3(BJ)": {"highest_filled": -5.48, "lowest_empty": -2.02}}, "dipole_e_Å": 0.28}, "binding": {"value": {"quantity": "adsorption energy of the whole precursor, which is negative where it binds", "eV": {"r²SCAN+rVV10": -0.69, "HSE06-D3(BJ)": -0.75, "optB88-vdW": -0.89, "rev-vdW-DF2": -0.54, "ωB97M-V": -0.78}, "agreement": "The slab's 5 methods with dispersion agree on the sign, and span 0.35 eV, or 51% of r²SCAN+rVV10's value."}, "held_by": "no bond or hydrogen bond, going by distances", "shortest_distances_Å": {"its O to the face's H": 2.44}, "height_of_its_Mo_above_the_undisturbed_layer's_highest_heavy_atom_Å": -0.7, "bader_charge_of_the_bound_molecule_e": -0.05}, "reactions": [{"sort": "loss of its CO to the gas", "equation": "Mo(CO)₆ → Mo(CO)₅* + CO"}, {"sort": "a reaction in which the face's Si–N bond parts", "equation": "Mo(CO)₆ → MoC₆O₆(NH₂)*, with what it took from the face in brackets"}, {"sort": "an attack at a lone pair of the inhibitor's N", "equation": "[C₆H₄N₃]* + Mo(CO)₆ → [C₆H₄N₃]Mo(CO)₅* + CO"}], "rates": {"celsius": [150, 250, 350], "gas_pressure_Pa": 10, "log10_collisions_with_a_site_per_second": [4.2, 4.2, 4.1], "the_whole_molecule": {"vibrations": "estimated", "entropy_of_adsorption_J_per_mol_K_at_250_C_and_1_bar": -162, "desorption": {"log10_prefactor_per_second_at_250_C": 16.4, "arrhenius_activation_energy_eV_at_250_C": {"r²SCAN+rVV10": 0.58, "rev-vdW-DF2": 0.42, "optB88-vdW": 0.78, "HSE06-D3(BJ)": 0.63, "ωB97M-V": 0.67}, "log10_rate_constant_per_second": {"r²SCAN+rVV10": [9.5, 10.8, 11.7], "rev-vdW-DF2": [11.3, 12.3, 13.0], "optB88-vdW": [7.1, 8.9, 10.1], "HSE06-D3(BJ)": [8.9, 10.3, 11.3], "ωB97M-V": [8.5, 10.0, 11.0], "spread": [4.2, 3.4, 2.9]}}, "log10_share_of_sites_taken_if_it_did_not_react": {"r²SCAN+rVV10": [-5.3, -6.7, -7.6], "rev-vdW-DF2": [-7.1, -8.2, -8.9], "optB88-vdW": [-2.9, -4.8, -6.0], "HSE06-D3(BJ)": [-4.7, -6.2, -7.2], "ωB97M-V": [-4.3, -5.9, -6.9], "spread": [4.2, 3.4, 2.9]}}, "reactions": [{"equation": "Mo(CO)₆ → Mo(CO)₅* + CO"}, {"equation": "Mo(CO)₆ → MoC₆O₆(NH₂)*, with what it took from the face in brackets"}, {"equation": "[C₆H₄N₃]* + Mo(CO)₆ → [C₆H₄N₃]Mo(CO)₅* + CO, where the inhibitor's group is in square brackets", "vibrations": "calculated and estimated", "over_its_transition_state_from_the_bound_molecule": {"log10_prefactor_per_second_at_250_C": 12.8, "arrhenius_activation_energy_eV_at_250_C": {"r²SCAN+rVV10": 1.4, "rev-vdW-DF2": 1.38, "optB88-vdW": 1.31, "HSE06-D3(BJ)": 1.35, "ωB97M-V": 1.25}, "log10_rate_constant_per_second": {"r²SCAN+rVV10": [-3.9, -0.7, 1.4], "rev-vdW-DF2": [-3.7, -0.6, 1.6], "optB88-vdW": [-2.8, 0.2, 2.2], "HSE06-D3(BJ)": [-3.3, -0.2, 1.9], "ωB97M-V": [-2.1, 0.8, 2.7], "spread": [1.8, 1.5, 1.3]}}, "log10_reverse_rate_constant_per_second": {"r²SCAN+rVV10": [9.0, 9.8, 10.3], "rev-vdW-DF2": [9.4, 10.1, 10.6], "optB88-vdW": [8.9, 9.7, 10.2], "HSE06-D3(BJ)": [9.7, 10.3, 10.8], "ωB97M-V": [9.2, 9.9, 10.4], "spread": [0.8, 0.6, 0.6]}, "desorption_of_its_by_product": "at once", "log10_chance_that_a_colliding_molecule_reacts_before_it_leaves": {"r²SCAN+rVV10": [-13.4, -11.6, -10.3], "rev-vdW-DF2": [-15.0, -12.9, -11.4], "optB88-vdW": [-9.9, -8.8, -7.9], "HSE06-D3(BJ)": [-12.1, -10.5, -9.4], "ωB97M-V": [-10.5, -9.2, -8.3], "spread": [5.1, 4.1, 3.5]}, "log10_rate_per_site_per_second_if_it_were_the_only_reaction": {"r²SCAN+rVV10": [-9.2, -7.4, -6.2], "rev-vdW-DF2": [-10.8, -8.7, -7.3], "optB88-vdW": [-5.7, -4.6, -3.8], "HSE06-D3(BJ)": [-7.9, -6.4, -5.3], "ωB97M-V": [-6.3, -5.1, -4.2], "spread": [5.1, 4.1, 3.5]}}]}}, "run_times": ["annealing of the layer with the learned potential PET-MAD and D3(BJ), 2 runs (135 to 145 atoms): 420 to 458 s each on 16 vCPUs (AMD EPYC).", "search for the precursor's poses on the layer with the learned potential PET-MAD and D3(BJ), 2 runs (148 to 158 atoms): 647 to 917 s each on 16 vCPUs (AMD EPYC).", "search for the precursor's reaction in the layer with the learned potential PET-MAD and D3(BJ), 6 runs (148 to 158 atoms): 1,697 to 2,892 s each on 16 vCPUs (AMD EPYC, Intel Xeon).", "r²SCAN+rVV10 relaxation of a molecule in the DFT code, with the learned potential PET-MAD choosing the steps, 2 runs (2 to 13 atoms): 14 to 85 s each on 8 vCPUs (AMD EPYC).", "r²SCAN+rVV10 single point of a molecule in the DFT code, with a search for lower electronic states, 2 runs (2 to 13 atoms): 18 to 46 s each on 8 vCPUs (AMD EPYC).", "r²SCAN+rVV10 relaxation, with the learned potential PET-MAD choosing the steps, 22 runs (135 to 158 atoms): 17 to 788 s each on 16 vCPUs (AMD EPYC, Intel Xeon).", "anneals by molecular dynamics, and relaxations with a learned potential, and not DFT, 6 runs (148 to 158 atoms): 67 to 165 s each on one shared H100.", "r²SCAN+rVV10 single point, with a search for lower electronic states, 18 runs (135 to 158 atoms): 84 to 401 s each on 16 vCPUs (AMD EPYC, Intel Xeon).", "r²SCAN+rVV10 held relaxation, with the learned potential PET-MAD choosing the steps, 3 runs (148 to 158 atoms): 88 to 208 s each on 16 vCPUs (AMD EPYC, Intel Xeon).", "r²SCAN+rVV10 search for a saddle in the DFT code, with the learned potential PET-MAD choosing the steps, 4 runs (148 to 158 atoms): 110 to 180 s each on 16 vCPUs (AMD EPYC).", "rev-vdW-DF2 single point, with a search for lower electronic states, 3 runs (135 to 158 atoms): 33 to 78 s each on 16 vCPUs (AMD EPYC).", "optB88-vdW single point, with a search for lower electronic states, 3 runs (135 to 158 atoms): 26 to 57 s each on 16 vCPUs (AMD EPYC).", "HSE06-D3(BJ) single point, with a search for lower electronic states, 3 runs (135 to 158 atoms): 178 to 251 s each on 16 vCPUs (AMD EPYC).", "ωB97M-V single point, with a search for lower electronic states, 3 runs (135 to 158 atoms): 677 to 1,630 s each on 16 vCPUs (AMD EPYC, Intel Xeon).", "rev-vdW-DF2 single point of a molecule in the DFT code, with a search for lower electronic states, 2 runs (2 to 13 atoms): 12 to 25 s each on 8 vCPUs (AMD EPYC).", "optB88-vdW single point of a molecule in the DFT code, with a search for lower electronic states, 2 runs (2 to 13 atoms): 10 to 25 s each on 8 vCPUs (AMD EPYC).", "HSE06-D3(BJ) single point of a molecule in the DFT code, with a search for lower electronic states (13 atoms): 9 s on one H200.", "ωB97M-V single point of a molecule in the DFT code, with a search for lower electronic states (13 atoms): 17 s on one H200.", "HSE06-D3(BJ) single point of a molecule in the DFT code, with a search for lower electronic states (2 atoms): 11 s on 8 vCPUs (AMD EPYC).", "ωB97M-V single point of a molecule in the DFT code, with a search for lower electronic states (2 atoms): 28 s on 8 vCPUs (AMD EPYC).", "rev-vdW-DF2 single points on 7 structures in the DFT code, with a search for lower electronic states (158 atoms): 336 s on 16 vCPUs (AMD EPYC).", "optB88-vdW single points on 7 structures in the DFT code, with a search for lower electronic states (158 atoms): 1,455 s on 16 vCPUs (Intel Xeon).", "HSE06-D3(BJ) single points on 7 structures in the DFT code, with a search for lower electronic states (158 atoms): 4,080 s on 16 vCPUs (Intel Xeon).", "ωB97M-V single points on 7 structures in the DFT code, with a search for lower electronic states (158 atoms): 5,286 s on 16 vCPUs (AMD EPYC).", "rev-vdW-DF2 single points on 8 structures in the DFT code, with a search for lower electronic states (148 atoms): 308 s on 16 vCPUs (AMD EPYC).", "optB88-vdW single points on 8 structures in the DFT code, with a search for lower electronic states (148 atoms): 359 s on 16 vCPUs (AMD EPYC).", "HSE06-D3(BJ) single points on 8 structures in the DFT code, with a search for lower electronic states (148 atoms): 2,846 s on 16 vCPUs (Intel Xeon).", "ωB97M-V single points on 8 structures in the DFT code, with a search for lower electronic states (148 atoms): 10,972 s on 16 vCPUs (Intel Xeon).", "r²SCAN+rVV10 force constants by finite differences in the DFT code, 3 runs (135 to 148 atoms): 56 to 799 s each on 16 vCPUs (AMD EPYC).", "r²SCAN+rVV10 force constants by finite differences in the DFT code (13 atoms): 432 s on 8 vCPUs (AMD EPYC)."]}